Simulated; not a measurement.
{"formula": "Lu2MoO6", "space_group": "C2/c", "property": "refractive index and optical absorption", "method": {"name": "r²SCAN by independent particles, moved to HSE06's gap, without excitons, local fields, phonons or spin–orbit coupling", "program": "dft", "known_error": "In our tests on 54 crystals with direct gaps over 1.2 eV, it missed the refractive index measured below the gap by 3% on average, while Abbe numbers were about a quarter too high, and absorption near the edge was often only half the measured."}, "notes": ["r²SCAN puts lutetium's filled 4f level too high, so it may form the valence top here or mix into it, where a real crystal's doesn't.", "The onsets share the error of HSE06's gap. In our tests on 25 oxides of early transition metals to which it gave 2 to 4 eV, HSE06 missed the measured gap, mostly an edge of absorption, by 0.4 eV on average, and was usually too wide.", "Coordinates of k are in the reciprocal axes of the conventional cell.", "The remaining notes are on the crystal's structure and ground state.", "The gap in r²SCAN is typically 20 to 30% too narrow, by our tests."], "caution": "Some of these results are doubtful; see the notes after them.", "values": {"refractive_index_at_long_wavelengths": 2.17, "electronic_permittivity": 4.72, "refractive_index_at_589_nm": 2.24, "refractive_index_at_589_nm_by_polarisation": {"along b": 2.17, "at 11° from c": 2.25, "at 30° from a": 2.3}, "birefringence_at_long_wavelengths": 0.111, "birefringence_at_589_nm": 0.127, "abbe_number": 24, "onset_of_direct_absorption_at_1_per_μm_eV": 3.78, "onset_above_band_gap_eV": 0.59, "onset_of_direct_absorption_at_10_per_μm_eV": 4.28, "direct_absorption_at_589_nm_per_μm": 0, "efficiency_of_an_ideal_solar_cell_0.5_μm_thick_by_direct_absorption_percent": 0.5}, "structure": {"cell": {"a": 16.21, "b": 10.865, "c": 5.258, "beta": 108.73}, "sites": [["Lu", "4e", 0, 0.1055, 0.25], ["Lu", "4e", 0, 0.638, 0.25], ["Lu", "8f", 0.1663, 0.1164, 0.8761], ["Mo", "8f", 0.1553, 0.3616, 0.4375], ["O", "8f", 0.0706, 0.2338, 0.58], ["O", "8f", 0.0795, 0.4705, 0.487], ["O", "8f", 0.0913, 0.0207, 0.0793], ["O", "8f", 0.1065, 0.2809, 0.1261], ["O", "8f", 0.2281, 0.2961, 0.7456], ["O", "8f", 0.2384, 0.4493, 0.3623]], "relaxed_in": "r²SCAN", "starting_structure": "a calculated one from the Materials Project"}, "ground_state": {"method": "r²SCAN", "program": "dft", "energy_above_hull_meV_per_atom": 0, "magnetic_order": "none"}, "notes_on_the_results": {"notes": ["Every transition is moved up by 1.14 eV, which makes the least direct gap 3.20 eV, as in HSE06. That is also its band gap, to within 0.02 eV.", "The transition across r²SCAN's least direct gap, at the zone-boundary point k = (1, 0, 0), is forbidden or nearly so: its Kane energy 2|p|²/m is under 0.01 eV. No transition at that point up to 3.0 eV higher has a mean Kane energy of 1 eV.", "Direct absorption that is under 1 per μm, but can still matter in a thick piece, begins at the least direct gap of 3.20 eV.", "The polarisations' onsets lie close together: their spread, from where one reaches 1 per μm to where all do, is 0.06 eV.", "Up to 10 eV, the mean ε₂, smoothed, has peaks of 3.5 at 5.8 eV and 5.7 at 9.7 eV.", "Sunlight (AM1.5G) offers 1.1 mA/cm² above the band gap of 3.19 eV, of which a film 500 nm thick on a mirror, with no reflection at its front, absorbs 0.2. With only the radiative loss of a perfect absorber with that gap, a film's efficiency would be 0.5%.", "Spin–orbit coupling, which is left out, narrows the band gap by 0.07 eV, and may move the onsets by as much.", "The remaining notes are on the crystal's structure and ground state.", "Learned potentials relaxed some other structures of this formula and put them higher, and DFT didn't calculate them, so one may still be lower."]}, "run_times": {"this_property": ["HSE06 single point with band energies (36 atoms, 30 k-points, bands at 5 k-points): 60 s on 32 vCPUs (AMD EPYC).", "r²SCAN single point with independent-particle optics, 2 runs (36 atoms, 45 k-points): 33 s (1 k-point for the optics, 110 empty bands) and 17 min (159 empty bands) on 16 vCPUs (AMD EPYC).", "Together these used 5.3 vCPU-hours."]}}